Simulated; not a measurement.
{"formula": "CsSnPO4", "space_group": "Pnma", "property": "Mössbauer parameters", "of": {"nucleus": "119Sn"}, "method": {"name": "r²SCAN", "program": "dft", "known_error": "In our tests its isomer shifts missed 27 measured ones by 0.12 mm/s on average, and its splittings were typically a quarter off, and too large for tin(II)."}, "notes": ["The parameters are for atoms at rest. Velocities are for the γ ray of 23.87 keV. The splitting has the sign of eQVzz, for the excited level's tabulated quadrupole moment Q of −132 mb (Stone, IAEA, INDC(NDS)-0833, 2021).", "The isomer shift is against CaSnO₃ or SnO₂, from the density at the nucleus by a straight line that is fitted to the measured shifts of 27 sites. How well it ranks similar crystals hasn't been tested.", "Spin–orbit coupling is left out, which can move the gradients at and beside Sn. In our tests it moved some heavy elements' by next to nothing, and Bi's in Bi₂Se₃ by over half.", "The remaining notes are on the crystal's structure and ground state.", "The gap in r²SCAN is typically 20 to 30% too narrow, by our tests."], "structure": {"cell": {"a": 16.132, "b": 5.503, "c": 6.245}, "sites": [["Cs", "4c", 0.1881, 0.25, 0.2299], ["Sn", "4c", 0.0234, 0.25, 0.778], ["P", "4c", 0.4021, 0.25, 0.1038], ["O", "4c", 0.353, 0.25, 0.8979], ["O", "4c", 0.498, 0.25, 0.0587], ["O", "8d", 0.1181, 0.5191, 0.7382]], "relaxed_in": "r²SCAN", "starting_structure": "a guess, made by putting other elements into another crystal's structure, and relaxing or resizing it with learned potentials"}, "values": {"sites": {"Sn": {"isomer_shift_mm_per_s": 3.08, "quadrupole_splitting_mm_per_s": 1.99, "Vzz_1e21_V_per_m2": -24.0, "asymmetry": 0.04, "Vzz_axis": "at 47° to its shortest bond (to O)"}}}, "ground_state": {"method": "r²SCAN", "program": "dft", "energy_above_hull_meV_per_atom": 0, "magnetic_order": "none"}, "notes_on_the_results": {"notes": ["By Löwdin's projections, Sn's valence shell holds 1.65 s and 1.35 p electrons, of which the p orbital along the axis of Vzz holds 0.64 electrons, and the two across it 0.36 each on average. These counts move charge from anions to cations, so they compare only between sites with like neighbours, and to about 0.03 electron. In our tests such counts followed large changes of a gradient, but not always those of about 10%. In a few test crystals an s electron was worth about +3.6 mm/s of shift, and a p electron −0.4."]}, "run_times": {"this_property": ["r²SCAN single point with electric field gradients (28 atoms, 72 k-points): 14 s on 16 vCPUs (Intel Xeon).", "r²SCAN single point (28 atoms, 72 k-points): 30 s on 16 vCPUs (Intel Xeon).", "Together these used 12 vCPU-minutes."]}}